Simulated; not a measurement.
{"series": "A radical takes an atom from the surface (the surface: 4H-SiC(0001), with one H on each top Si atom; the site: 1; the bond: to H; the atom's end groups: H; the atom's bonds to the solid: 3)", "what_changes": "the etchant", "about": "These values are gathered from the members' own records, and the series may have further members that aren't given here. A pair of members is compared in the methods that have both. The methods disagree on it if two put it in opposite orders, each by more than any stated margin, and it's otherwise too close to tell if one is within that margin. Signs are counted likewise. A percentage is null where the mean size is within the margin. Agreement between methods doesn't show that they're right.", "quantities": [{"quantity": "the barrier from the lowest earlier minimum on the surface to the saddle, in eV", "methods_and_checks": [{"for": ["Br", "CF₃", "CH₃", "F", "I", "NF₂", "O", "OH"], "about": "Plane-wave PAW DFT on slabs in VASP 6.6.1, with no zero-point terms. A learned potential proposed the structures, r²SCAN+rVV10 converged them, and any other method is a single point on those. For five abstractions of H from silanes and germane by H or Br atoms in the gas, whose measured activation energies are 0.03 to 0.22 eV, r²SCAN+rVV10 and HSE06-D3(BJ) gave no barrier, and CCSD(T) on r²SCAN+rVV10's paths was 67% too low, so all missed our mark. These checks, and any counts of repeated searches, are from calculations in our DFT code, another code. The quickest 26 of 28 steps that were searched afresh in both codes had the same sort of outcome, though in one a search found only a part of the path. Their r²SCAN+rVV10 barriers and other energies differed by a mean 0.018 eV (under 2%), and by at most 0.05 eV but for two reaction energies (0.13 and 0.28 eV), whose searches probably found different products. The other 2 weren't compared. RPBE has no dispersion term, so can put a state that dispersion binds, as it does a large adsorbed molecule, far too high. The methods' agreement is therefore also counted without it. A value “on a cluster” is a hybrid's on the slab, corrected to the named method on a cluster that is cut from it, and so isn't independent of that hybrid's."}, {"for": ["Cl"], "about": "Plane-wave PAW DFT on slabs in VASP 6.6.1, with no zero-point terms. A learned potential proposed the structures, r²SCAN+rVV10 converged them, and any other method is a single point on those. For five abstractions of H from silanes and germane by H or Br atoms in the gas, whose measured activation energies are 0.03 to 0.22 eV, r²SCAN+rVV10 and HSE06-D3(BJ) gave no barrier, and CCSD(T) on r²SCAN+rVV10's paths was 67% too low, so all missed our mark. These checks, and any counts of repeated searches, are from calculations in our DFT code, another code. The quickest 26 of 28 steps that were searched afresh in both codes had the same sort of outcome, though in one a search found only a part of the path. Their r²SCAN+rVV10 barriers and other energies differed by a mean 0.018 eV (under 2%), and by at most 0.05 eV but for two reaction energies (0.13 and 0.28 eV), whose searches probably found different products. The other 2 weren't compared. RPBE has no dispersion term, so can put a state that dispersion binds, as it does a large adsorbed molecule, far too high. The methods' agreement is therefore also counted without it."}], "members": [{"member": "Br", "note": "The path rises with no saddle."}, {"member": "CF₃", "note": "Its own record lists a doubt.", "r²SCAN+rVV10": 0.13, "CCSD(T) on a cluster": 0.29, "HSE06-D3(BJ)": 0.14, "rev-vdW-DF2": 0.03, "RPBE": 0.12, "ωB97M-V on a cluster": 0.24}, {"member": "CH₃", "note": "Its own record lists a doubt.", "r²SCAN+rVV10": 0.15, "CCSD(T) on a cluster": 0.31, "HSE06-D3(BJ)": 0.14, "rev-vdW-DF2": 0.04, "RPBE": 0.17, "ωB97M-V on a cluster": 0.29}, {"member": "Cl", "note": "No path was found."}, {"member": "F", "note": "A path with no barrier was found."}, {"member": "I", "note": "The path rises with no saddle."}, {"member": "NF₂", "note": "Its own record lists a doubt.", "r²SCAN+rVV10": 0.71, "CCSD(T) on a cluster": 1.0, "HSE06-D3(BJ)": 0.79, "rev-vdW-DF2": 0.56, "RPBE": 0.76, "ωB97M-V on a cluster": 0.98}, {"member": "O", "note": "A path with no barrier was found."}, {"member": "OH", "note": "A path with no barrier was found."}], "agreement": {"margin": 0.03, "all methods but CCSD(T) on a cluster and RPBE and ωB97M-V on a cluster": {"on_each_member's_sign": {"agree": 2, "disagree": 0, "too_close_to_tell": 1}, "on_each_pair's_order": {"agree": 2, "disagree": 0, "too_close_to_tell": 1}}, "all methods": {"on_each_member's_sign": {"agree": 2, "disagree": 0, "too_close_to_tell": 1}, "on_each_pair's_order": {"agree": 2, "disagree": 0, "too_close_to_tell": 1}}, "HSE06-D3(BJ) against r²SCAN+rVV10": {"on_each_member's_sign": {"agree": 3, "disagree": 0}, "on_each_pair's_order": {"agree": 2, "disagree": 0, "too_close_to_tell": 1}, "mean_difference": 0.0267, "mean_absolute_difference_as_percent_of_the_mean_size": 10.1, "mean_absolute_difference_in_changes_between_members_as_percent_of_their_mean_size": 15.5}, "rev-vdW-DF2 against r²SCAN+rVV10": {"on_each_member's_sign": {"agree": 2, "disagree": 0, "too_close_to_tell": 1}, "on_each_pair's_order": {"agree": 2, "disagree": 0, "too_close_to_tell": 1}, "mean_difference": -0.12, "mean_absolute_difference_as_percent_of_the_mean_size": 36.4, "mean_absolute_difference_in_changes_between_members_as_percent_of_their_mean_size": 8.6}, "CCSD(T) on a cluster against r²SCAN+rVV10": {"on_each_member's_sign": {"agree": 3, "disagree": 0}, "on_each_pair's_order": {"agree": 2, "disagree": 0, "too_close_to_tell": 1}, "mean_difference": 0.203, "mean_absolute_difference_as_percent_of_the_mean_size": 61.6, "mean_absolute_difference_in_changes_between_members_as_percent_of_their_mean_size": 22.4}, "RPBE against r²SCAN+rVV10": {"on_each_member's_sign": {"agree": 3, "disagree": 0}, "on_each_pair's_order": {"agree": 2, "disagree": 0, "too_close_to_tell": 1}, "mean_difference": 0.02, "mean_absolute_difference_as_percent_of_the_mean_size": 8.1, "mean_absolute_difference_in_changes_between_members_as_percent_of_their_mean_size": 10.3}, "ωB97M-V on a cluster against r²SCAN+rVV10": {"on_each_member's_sign": {"agree": 3, "disagree": 0}, "on_each_pair's_order": {"agree": 2, "disagree": 0, "too_close_to_tell": 1}, "mean_difference": 0.173, "mean_absolute_difference_as_percent_of_the_mean_size": 52.5, "mean_absolute_difference_in_changes_between_members_as_percent_of_their_mean_size": 27.6}}}, {"quantity": "the largest rise on the whole way from the reactants to the products, any desorption included, in eV", "methods_and_checks": [{"for": ["Br", "CF₃", "CH₃", "F", "I", "NF₂", "O", "OH"], "about": "Plane-wave PAW DFT on slabs in VASP 6.6.1, with no zero-point terms. A learned potential proposed the structures, r²SCAN+rVV10 converged them, and any other method is a single point on those. For five abstractions of H from silanes and germane by H or Br atoms in the gas, whose measured activation energies are 0.03 to 0.22 eV, r²SCAN+rVV10 and HSE06-D3(BJ) gave no barrier, and CCSD(T) on r²SCAN+rVV10's paths was 67% too low, so all missed our mark. These checks, and any counts of repeated searches, are from calculations in our DFT code, another code. The quickest 26 of 28 steps that were searched afresh in both codes had the same sort of outcome, though in one a search found only a part of the path. Their r²SCAN+rVV10 barriers and other energies differed by a mean 0.018 eV (under 2%), and by at most 0.05 eV but for two reaction energies (0.13 and 0.28 eV), whose searches probably found different products. The other 2 weren't compared. RPBE has no dispersion term, so can put a state that dispersion binds, as it does a large adsorbed molecule, far too high. The methods' agreement is therefore also counted without it. A value “on a cluster” is a hybrid's on the slab, corrected to the named method on a cluster that is cut from it, and so isn't independent of that hybrid's."}, {"for": ["Cl"], "about": "Plane-wave PAW DFT on slabs in VASP 6.6.1, with no zero-point terms. A learned potential proposed the structures, r²SCAN+rVV10 converged them, and any other method is a single point on those. For five abstractions of H from silanes and germane by H or Br atoms in the gas, whose measured activation energies are 0.03 to 0.22 eV, r²SCAN+rVV10 and HSE06-D3(BJ) gave no barrier, and CCSD(T) on r²SCAN+rVV10's paths was 67% too low, so all missed our mark. These checks, and any counts of repeated searches, are from calculations in our DFT code, another code. The quickest 26 of 28 steps that were searched afresh in both codes had the same sort of outcome, though in one a search found only a part of the path. Their r²SCAN+rVV10 barriers and other energies differed by a mean 0.018 eV (under 2%), and by at most 0.05 eV but for two reaction energies (0.13 and 0.28 eV), whose searches probably found different products. The other 2 weren't compared. RPBE has no dispersion term, so can put a state that dispersion binds, as it does a large adsorbed molecule, far too high. The methods' agreement is therefore also counted without it."}], "members": [{"member": "Br", "note": "No saddle was found. Its own record lists a doubt.", "r²SCAN+rVV10": 0.52, "CCSD(T) on a cluster": 0.46, "HSE06-D3(BJ)": 0.61, "rev-vdW-DF2": 0.57, "RPBE": 0.17, "ωB97M-V on a cluster": 0.57}, {"member": "CF₃", "note": "Its own record lists a doubt.", "r²SCAN+rVV10": 0.15, "CCSD(T) on a cluster": 0.29, "HSE06-D3(BJ)": 0.17, "rev-vdW-DF2": 0.15, "RPBE": 0.21, "ωB97M-V on a cluster": 0.24}, {"member": "CH₃", "note": "Its own record lists a doubt.", "r²SCAN+rVV10": 0.15, "CCSD(T) on a cluster": 0.31, "HSE06-D3(BJ)": 0.14, "rev-vdW-DF2": 0.11, "RPBE": 0.21, "ωB97M-V on a cluster": 0.29}, {"member": "Cl", "note": "No path was found."}, {"member": "F", "note": "No saddle was found. Its own record lists a doubt.", "r²SCAN+rVV10": 0.21, "HSE06-D3(BJ)": 0.2, "rev-vdW-DF2": 0.2, "RPBE": 0.07, "ωB97M-V on a cluster": 0.13}, {"member": "I", "note": "No saddle was found. Its own record lists a doubt.", "r²SCAN+rVV10": 0.91, "CCSD(T) on a cluster": 0.99, "HSE06-D3(BJ)": 1.06, "rev-vdW-DF2": 0.93, "RPBE": 0.49, "ωB97M-V on a cluster": 1.13}, {"member": "NF₂", "note": "Its own record lists a doubt.", "r²SCAN+rVV10": 0.81, "CCSD(T) on a cluster": 1.0, "HSE06-D3(BJ)": 0.79, "rev-vdW-DF2": 0.69, "RPBE": 0.8, "ωB97M-V on a cluster": 0.98}, {"member": "O", "note": "Other bonds changed too, so its value isn't this step's."}, {"member": "OH", "note": "No saddle was found. Its own record lists a doubt.", "r²SCAN+rVV10": 0.16, "HSE06-D3(BJ)": 0.17, "rev-vdW-DF2": 0.16, "RPBE": 0.0, "ωB97M-V on a cluster": 0.12}], "agreement": {"margin": 0.03, "all methods but CCSD(T) on a cluster and RPBE and ωB97M-V on a cluster": {"on_each_member's_sign": {"agree": 7, "disagree": 0}, "on_each_pair's_order": {"agree": 16, "disagree": 0, "too_close_to_tell": 5}}, "all methods": {"on_each_member's_sign": {"agree": 6, "disagree": 0, "too_close_to_tell": 1}, "on_each_pair's_order": {"agree": 12, "disagree": 7, "too_close_to_tell": 2}}, "HSE06-D3(BJ) against r²SCAN+rVV10": {"on_each_member's_sign": {"agree": 7, "disagree": 0}, "on_each_pair's_order": {"agree": 16, "disagree": 0, "too_close_to_tell": 5}, "mean_difference": 0.0329, "mean_absolute_difference_as_percent_of_the_mean_size": 10.7, "mean_absolute_difference_in_changes_between_members_as_percent_of_their_mean_size": 18.7}, "rev-vdW-DF2 against r²SCAN+rVV10": {"on_each_member's_sign": {"agree": 7, "disagree": 0}, "on_each_pair's_order": {"agree": 18, "disagree": 0, "too_close_to_tell": 3}, "mean_difference": -0.0143, "mean_absolute_difference_as_percent_of_the_mean_size": 8.2, "mean_absolute_difference_in_changes_between_members_as_percent_of_their_mean_size": 16.2}, "RPBE against r²SCAN+rVV10": {"on_each_member's_sign": {"agree": 6, "disagree": 0, "too_close_to_tell": 1}, "on_each_pair's_order": {"agree": 13, "disagree": 5, "too_close_to_tell": 3}, "mean_difference": -0.137, "mean_absolute_difference_as_percent_of_the_mean_size": 41.2, "mean_absolute_difference_in_changes_between_members_as_percent_of_their_mean_size": 60.9}, "ωB97M-V on a cluster against r²SCAN+rVV10": {"on_each_member's_sign": {"agree": 7, "disagree": 0}, "on_each_pair's_order": {"agree": 15, "disagree": 2, "too_close_to_tell": 4}, "mean_difference": 0.0786, "mean_absolute_difference_as_percent_of_the_mean_size": 27.1, "mean_absolute_difference_in_changes_between_members_as_percent_of_their_mean_size": 35.6}, "CCSD(T) on a cluster against r²SCAN+rVV10": {"on_each_member's_sign": {"agree": 5, "disagree": 0}, "on_each_pair's_order": {"agree": 8, "disagree": 0, "too_close_to_tell": 2}, "mean_difference": 0.102, "mean_absolute_difference_as_percent_of_the_mean_size": 24.8, "mean_absolute_difference_in_changes_between_members_as_percent_of_their_mean_size": 26.6}}}, {"quantity": "the saddle's energy from the gas, in eV", "methods_and_checks": [{"for": ["Br", "CF₃", "CH₃", "F", "I", "NF₂", "O", "OH"], "about": "Plane-wave PAW DFT on slabs in VASP 6.6.1, with no zero-point terms. A learned potential proposed the structures, r²SCAN+rVV10 converged them, and any other method is a single point on those. For five abstractions of H from silanes and germane by H or Br atoms in the gas, whose measured activation energies are 0.03 to 0.22 eV, r²SCAN+rVV10 and HSE06-D3(BJ) gave no barrier, and CCSD(T) on r²SCAN+rVV10's paths was 67% too low, so all missed our mark. These checks, and any counts of repeated searches, are from calculations in our DFT code, another code. The quickest 26 of 28 steps that were searched afresh in both codes had the same sort of outcome, though in one a search found only a part of the path. Their r²SCAN+rVV10 barriers and other energies differed by a mean 0.018 eV (under 2%), and by at most 0.05 eV but for two reaction energies (0.13 and 0.28 eV), whose searches probably found different products. The other 2 weren't compared. RPBE has no dispersion term, so can put a state that dispersion binds, as it does a large adsorbed molecule, far too high. The methods' agreement is therefore also counted without it. A value “on a cluster” is a hybrid's on the slab, corrected to the named method on a cluster that is cut from it, and so isn't independent of that hybrid's."}, {"for": ["Cl"], "about": "Plane-wave PAW DFT on slabs in VASP 6.6.1, with no zero-point terms. A learned potential proposed the structures, r²SCAN+rVV10 converged them, and any other method is a single point on those. For five abstractions of H from silanes and germane by H or Br atoms in the gas, whose measured activation energies are 0.03 to 0.22 eV, r²SCAN+rVV10 and HSE06-D3(BJ) gave no barrier, and CCSD(T) on r²SCAN+rVV10's paths was 67% too low, so all missed our mark. These checks, and any counts of repeated searches, are from calculations in our DFT code, another code. The quickest 26 of 28 steps that were searched afresh in both codes had the same sort of outcome, though in one a search found only a part of the path. Their r²SCAN+rVV10 barriers and other energies differed by a mean 0.018 eV (under 2%), and by at most 0.05 eV but for two reaction energies (0.13 and 0.28 eV), whose searches probably found different products. The other 2 weren't compared. RPBE has no dispersion term, so can put a state that dispersion binds, as it does a large adsorbed molecule, far too high. The methods' agreement is therefore also counted without it."}], "members": [{"member": "Br", "note": "The path rises with no saddle."}, {"member": "CF₃", "note": "Its own record lists a doubt.", "r²SCAN+rVV10": -0.04, "CCSD(T) on a cluster": 0.15, "HSE06-D3(BJ)": -0.02, "rev-vdW-DF2": -0.13, "RPBE": 0.21, "ωB97M-V on a cluster": 0.09}, {"member": "CH₃", "note": "Its own record lists a doubt.", "r²SCAN+rVV10": 0.07, "CCSD(T) on a cluster": 0.21, "HSE06-D3(BJ)": 0.01, "rev-vdW-DF2": -0.07, "RPBE": 0.21, "ωB97M-V on a cluster": 0.18}, {"member": "Cl", "note": "No path was found."}, {"member": "F", "note": "A path with no barrier was found."}, {"member": "I", "note": "The path rises with no saddle."}, {"member": "NF₂", "note": "Its own record lists a doubt.", "r²SCAN+rVV10": 0.6, "CCSD(T) on a cluster": 0.91, "HSE06-D3(BJ)": 0.69, "rev-vdW-DF2": 0.46, "RPBE": 0.8, "ωB97M-V on a cluster": 0.88}, {"member": "O", "note": "A path with no barrier was found."}, {"member": "OH", "note": "A path with no barrier was found."}], "agreement": {"margin": 0.03, "all methods but CCSD(T) on a cluster and RPBE and ωB97M-V on a cluster": {"on_each_member's_sign": {"agree": 1, "disagree": 1, "too_close_to_tell": 1}, "on_each_pair's_order": {"agree": 2, "disagree": 0, "too_close_to_tell": 1}}, "all methods": {"on_each_member's_sign": {"agree": 1, "disagree": 2}, "on_each_pair's_order": {"agree": 2, "disagree": 0, "too_close_to_tell": 1}}, "HSE06-D3(BJ) against r²SCAN+rVV10": {"on_each_member's_sign": {"agree": 1, "disagree": 0, "too_close_to_tell": 2}, "on_each_pair's_order": {"agree": 2, "disagree": 0, "too_close_to_tell": 1}, "mean_difference": 0.0167, "mean_absolute_difference_as_percent_of_the_mean_size": 23.9, "mean_absolute_difference_in_changes_between_members_as_percent_of_their_mean_size": 23.4}, "rev-vdW-DF2 against r²SCAN+rVV10": {"on_each_member's_sign": {"agree": 2, "disagree": 1}, "on_each_pair's_order": {"agree": 3, "disagree": 0}, "mean_difference": -0.123, "mean_absolute_difference_as_percent_of_the_mean_size": 52.1, "mean_absolute_difference_in_changes_between_members_as_percent_of_their_mean_size": 7.8}, "CCSD(T) on a cluster against r²SCAN+rVV10": {"on_each_member's_sign": {"agree": 2, "disagree": 1}, "on_each_pair's_order": {"agree": 3, "disagree": 0}, "mean_difference": 0.213, "mean_absolute_difference_as_percent_of_the_mean_size": 90.1, "mean_absolute_difference_in_changes_between_members_as_percent_of_their_mean_size": 26.6}, "RPBE against r²SCAN+rVV10": {"on_each_member's_sign": {"agree": 2, "disagree": 1}, "on_each_pair's_order": {"agree": 2, "disagree": 0, "too_close_to_tell": 1}, "mean_difference": 0.197, "mean_absolute_difference_as_percent_of_the_mean_size": 83.1, "mean_absolute_difference_in_changes_between_members_as_percent_of_their_mean_size": 17.2}, "ωB97M-V on a cluster against r²SCAN+rVV10": {"on_each_member's_sign": {"agree": 2, "disagree": 1}, "on_each_pair's_order": {"agree": 3, "disagree": 0}, "mean_difference": 0.173, "mean_absolute_difference_as_percent_of_the_mean_size": 73.2, "mean_absolute_difference_in_changes_between_members_as_percent_of_their_mean_size": 26.6}}}, {"quantity": "the adsorption energy, in eV", "methods_and_checks": ["Plane-wave PAW DFT on slabs in VASP 6.6.1, with no zero-point terms. A learned potential proposed the structures, r²SCAN+rVV10 converged them, and any other method is a single point on those. For five abstractions of H from silanes and germane by H or Br atoms in the gas, whose measured activation energies are 0.03 to 0.22 eV, r²SCAN+rVV10 and HSE06-D3(BJ) gave no barrier, and CCSD(T) on r²SCAN+rVV10's paths was 67% too low, so all missed our mark. These checks, and any counts of repeated searches, are from calculations in our DFT code, another code. The quickest 26 of 28 steps that were searched afresh in both codes had the same sort of outcome, though in one a search found only a part of the path. Their r²SCAN+rVV10 barriers and other energies differed by a mean 0.018 eV (under 2%), and by at most 0.05 eV but for two reaction energies (0.13 and 0.28 eV), whose searches probably found different products. The other 2 weren't compared. RPBE has no dispersion term, so can put a state that dispersion binds, as it does a large adsorbed molecule, far too high. The methods' agreement is therefore also counted without it. A value “on a cluster” is a hybrid's on the slab, corrected to the named method on a cluster that is cut from it, and so isn't independent of that hybrid's."], "members": [{"member": "Br", "note": "Its own record lists a doubt.", "r²SCAN+rVV10": -0.58, "CCSD(T) on a cluster": -0.28, "HSE06-D3(BJ)": -0.6, "rev-vdW-DF2": -0.65, "RPBE": -0.3, "ωB97M-V on a cluster": -0.29}, {"member": "CF₃", "note": "Its own record lists a doubt.", "r²SCAN+rVV10": -0.17, "CCSD(T) on a cluster": -0.14, "HSE06-D3(BJ)": -0.16, "rev-vdW-DF2": -0.16, "RPBE": 0.09, "ωB97M-V on a cluster": -0.15}, {"member": "CH₃", "note": "Its own record lists a doubt.", "r²SCAN+rVV10": -0.09, "CCSD(T) on a cluster": -0.1, "HSE06-D3(BJ)": -0.12, "rev-vdW-DF2": -0.11, "RPBE": 0.03, "ωB97M-V on a cluster": -0.11}, {"member": "I", "note": "Its own record lists a doubt.", "r²SCAN+rVV10": -0.39, "CCSD(T) on a cluster": -0.24, "HSE06-D3(BJ)": -0.49, "rev-vdW-DF2": -0.45, "RPBE": -0.08, "ωB97M-V on a cluster": -0.28}, {"member": "NF₂", "note": "Its own record lists a doubt.", "r²SCAN+rVV10": -0.11, "CCSD(T) on a cluster": -0.09, "HSE06-D3(BJ)": -0.1, "rev-vdW-DF2": -0.1, "RPBE": 0.04, "ωB97M-V on a cluster": -0.1}], "agreement": {"margin": 0.03, "all methods but CCSD(T) on a cluster and RPBE and ωB97M-V on a cluster": {"on_each_member's_sign": {"agree": 5, "disagree": 0}, "on_each_pair's_order": {"agree": 9, "disagree": 0, "too_close_to_tell": 1}}, "all methods": {"on_each_member's_sign": {"agree": 2, "disagree": 2, "too_close_to_tell": 1}, "on_each_pair's_order": {"agree": 6, "disagree": 2, "too_close_to_tell": 2}}, "HSE06-D3(BJ) against r²SCAN+rVV10": {"on_each_member's_sign": {"agree": 5, "disagree": 0}, "on_each_pair's_order": {"agree": 9, "disagree": 0, "too_close_to_tell": 1}, "mean_difference": -0.026, "mean_absolute_difference_as_percent_of_the_mean_size": 12.7, "mean_absolute_difference_in_changes_between_members_as_percent_of_their_mean_size": 20.6}, "rev-vdW-DF2 against r²SCAN+rVV10": {"on_each_member's_sign": {"agree": 5, "disagree": 0}, "on_each_pair's_order": {"agree": 9, "disagree": 0, "too_close_to_tell": 1}, "mean_difference": -0.026, "mean_absolute_difference_as_percent_of_the_mean_size": 12.7, "mean_absolute_difference_in_changes_between_members_as_percent_of_their_mean_size": 18.3}, "CCSD(T) on a cluster against r²SCAN+rVV10": {"on_each_member's_sign": {"agree": 5, "disagree": 0}, "on_each_pair's_order": {"agree": 9, "disagree": 0, "too_close_to_tell": 1}, "mean_difference": 0.098, "mean_absolute_difference_as_percent_of_the_mean_size": 38.1, "mean_absolute_difference_in_changes_between_members_as_percent_of_their_mean_size": 59.5}, "RPBE against r²SCAN+rVV10": {"on_each_member's_sign": {"agree": 2, "disagree": 2, "too_close_to_tell": 1}, "on_each_pair's_order": {"agree": 7, "disagree": 2, "too_close_to_tell": 1}, "mean_difference": 0.224, "mean_absolute_difference_as_percent_of_the_mean_size": 83.6, "mean_absolute_difference_in_changes_between_members_as_percent_of_their_mean_size": 40.5}, "ωB97M-V on a cluster against r²SCAN+rVV10": {"on_each_member's_sign": {"agree": 5, "disagree": 0}, "on_each_pair's_order": {"agree": 8, "disagree": 0, "too_close_to_tell": 2}, "mean_difference": 0.082, "mean_absolute_difference_as_percent_of_the_mean_size": 33.6, "mean_absolute_difference_in_changes_between_members_as_percent_of_their_mean_size": 57.1}}}, {"quantity": "the reaction energy, in eV", "methods_and_checks": [{"for": ["Br", "CF₃", "CH₃", "F", "I", "NF₂", "O", "OH"], "about": "Plane-wave PAW DFT on slabs in VASP 6.6.1, with no zero-point terms. A learned potential proposed the structures, r²SCAN+rVV10 converged them, and any other method is a single point on those. For five abstractions of H from silanes and germane by H or Br atoms in the gas, whose measured activation energies are 0.03 to 0.22 eV, r²SCAN+rVV10 and HSE06-D3(BJ) gave no barrier, and CCSD(T) on r²SCAN+rVV10's paths was 67% too low, so all missed our mark. These checks, and any counts of repeated searches, are from calculations in our DFT code, another code. The quickest 26 of 28 steps that were searched afresh in both codes had the same sort of outcome, though in one a search found only a part of the path. Their r²SCAN+rVV10 barriers and other energies differed by a mean 0.018 eV (under 2%), and by at most 0.05 eV but for two reaction energies (0.13 and 0.28 eV), whose searches probably found different products. The other 2 weren't compared. RPBE has no dispersion term, so can put a state that dispersion binds, as it does a large adsorbed molecule, far too high. The methods' agreement is therefore also counted without it. A value “on a cluster” is a hybrid's on the slab, corrected to the named method on a cluster that is cut from it, and so isn't independent of that hybrid's."}, {"for": ["Cl"], "about": "Plane-wave PAW DFT on slabs in VASP 6.6.1, with no zero-point terms. A learned potential proposed the structures, r²SCAN+rVV10 converged them, and any other method is a single point on those. For five abstractions of H from silanes and germane by H or Br atoms in the gas, whose measured activation energies are 0.03 to 0.22 eV, r²SCAN+rVV10 and HSE06-D3(BJ) gave no barrier, and CCSD(T) on r²SCAN+rVV10's paths was 67% too low, so all missed our mark. These checks, and any counts of repeated searches, are from calculations in our DFT code, another code. The quickest 26 of 28 steps that were searched afresh in both codes had the same sort of outcome, though in one a search found only a part of the path. Their r²SCAN+rVV10 barriers and other energies differed by a mean 0.018 eV (under 2%), and by at most 0.05 eV but for two reaction energies (0.13 and 0.28 eV), whose searches probably found different products. The other 2 weren't compared. RPBE has no dispersion term, so can put a state that dispersion binds, as it does a large adsorbed molecule, far too high. The methods' agreement is therefore also counted without it."}], "members": [{"member": "Br", "note": "Its own record lists a doubt.", "r²SCAN+rVV10": -0.07, "CCSD(T) on a cluster": 0.19, "HSE06-D3(BJ)": 0.02, "rev-vdW-DF2": -0.07, "RPBE": -0.14, "ωB97M-V on a cluster": 0.28}, {"member": "CF₃", "note": "Its own record lists a doubt.", "r²SCAN+rVV10": -0.69, "CCSD(T) on a cluster": -0.71, "HSE06-D3(BJ)": -0.71, "rev-vdW-DF2": -0.76, "RPBE": -0.8, "ωB97M-V on a cluster": -0.66}, {"member": "CH₃", "note": "Its own record lists a doubt.", "r²SCAN+rVV10": -0.72, "CCSD(T) on a cluster": -0.63, "HSE06-D3(BJ)": -0.77, "rev-vdW-DF2": -0.86, "RPBE": -0.92, "ωB97M-V on a cluster": -0.63}, {"member": "Cl", "note": "Its own record lists a doubt.", "r²SCAN+rVV10": -0.64, "HSE06-D3(BJ)": -0.58, "rev-vdW-DF2": -0.69, "RPBE": -0.76}, {"member": "F", "note": "Its own record lists a doubt.", "r²SCAN+rVV10": -2.04, "HSE06-D3(BJ)": -1.96, "rev-vdW-DF2": -2.29, "RPBE": -2.22, "ωB97M-V on a cluster": -1.81}, {"member": "I", "note": "Its own record lists a doubt.", "r²SCAN+rVV10": 0.52, "CCSD(T) on a cluster": 0.74, "HSE06-D3(BJ)": 0.57, "rev-vdW-DF2": 0.47, "RPBE": 0.41, "ωB97M-V on a cluster": 0.85}, {"member": "NF₂", "note": "Its own record lists a doubt.", "r²SCAN+rVV10": 0.7, "CCSD(T) on a cluster": 0.7, "HSE06-D3(BJ)": 0.67, "rev-vdW-DF2": 0.59, "RPBE": 0.56, "ωB97M-V on a cluster": 0.75}, {"member": "O", "note": "Its own record lists a doubt.", "r²SCAN+rVV10": -0.75, "HSE06-D3(BJ)": -0.61, "rev-vdW-DF2": -0.81, "RPBE": -0.87}, {"member": "OH", "note": "Its own record lists a doubt.", "r²SCAN+rVV10": -1.31, "HSE06-D3(BJ)": -1.29, "rev-vdW-DF2": -1.49, "RPBE": -1.47, "ωB97M-V on a cluster": -1.14}], "agreement": {"margin": 0.03, "all methods but CCSD(T) on a cluster and RPBE and ωB97M-V on a cluster": {"on_each_member's_sign": {"agree": 8, "disagree": 0, "too_close_to_tell": 1}, "on_each_pair's_order": {"agree": 32, "disagree": 1, "too_close_to_tell": 3}}, "all methods": {"on_each_member's_sign": {"agree": 8, "disagree": 1}, "on_each_pair's_order": {"agree": 31, "disagree": 3, "too_close_to_tell": 2}}, "HSE06-D3(BJ) against r²SCAN+rVV10": {"on_each_member's_sign": {"agree": 8, "disagree": 0, "too_close_to_tell": 1}, "on_each_pair's_order": {"agree": 32, "disagree": 1, "too_close_to_tell": 3}, "mean_difference": 0.0378, "mean_absolute_difference_as_percent_of_the_mean_size": 7.3, "mean_absolute_difference_in_changes_between_members_as_percent_of_their_mean_size": 7.6}, "rev-vdW-DF2 against r²SCAN+rVV10": {"on_each_member's_sign": {"agree": 9, "disagree": 0}, "on_each_pair's_order": {"agree": 34, "disagree": 0, "too_close_to_tell": 2}, "mean_difference": -0.101, "mean_absolute_difference_as_percent_of_the_mean_size": 12.2, "mean_absolute_difference_in_changes_between_members_as_percent_of_their_mean_size": 9.1}, "RPBE against r²SCAN+rVV10": {"on_each_member's_sign": {"agree": 9, "disagree": 0}, "on_each_pair's_order": {"agree": 34, "disagree": 0, "too_close_to_tell": 2}, "mean_difference": -0.134, "mean_absolute_difference_as_percent_of_the_mean_size": 16.3, "mean_absolute_difference_in_changes_between_members_as_percent_of_their_mean_size": 4.8}, "ωB97M-V on a cluster against r²SCAN+rVV10": {"on_each_member's_sign": {"agree": 6, "disagree": 1}, "on_each_pair's_order": {"agree": 19, "disagree": 1, "too_close_to_tell": 1}, "mean_difference": 0.179, "mean_absolute_difference_as_percent_of_the_mean_size": 20.7, "mean_absolute_difference_in_changes_between_members_as_percent_of_their_mean_size": 13.2}, "CCSD(T) on a cluster against r²SCAN+rVV10": {"on_each_member's_sign": {"agree": 4, "disagree": 1}, "on_each_pair's_order": {"agree": 8, "disagree": 1, "too_close_to_tell": 1}, "mean_difference": 0.11, "mean_absolute_difference_as_percent_of_the_mean_size": 21.9, "mean_absolute_difference_in_changes_between_members_as_percent_of_their_mean_size": 19.3}}}]}